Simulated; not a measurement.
{"formula": "CaYAgTe3", "space_group": "Cmcm", "property": "orbital make-up of the electronic states", "method": {"name": "r²SCAN+rVV10, with Löwdin's projections of the states", "program": "our DFT code", "known_error": "In our tests on 61 crystals, our DFT code and VASP agreed within 0.05 eV on a centre and 1 point on a share nine times in ten, but another choice of orbitals often changes a share by 10 to 60% of itself, and typically moves a centre by 0.1 eV, or by 0.3 for an early metal's d and 0.7 for a metal's p."}, "notes": ["Our DFT code projects the states on free atoms' orbitals, made orthogonal by Löwdin's method, and our own script averages over energy, so counts and shares are approximate.", "A shell's centre is the mean energy of the middle 80% of its filled states, over all its element's atoms, and its marks are the means around their 10% and 90% points. Its count includes its share of the bonds, so a formally empty shell has one too.", "Energies are from the valence-band top, and states are counted down to −12 eV, or −17 for Y 4d, Te 5s and Te 5p. A shell may have gaps between its marks, so its centre is a mean and needn't be a level. Weight in a distant band can pull a mark far out, and the centre too.", "The shares of the highest filled and the lowest empty state are means over any states that are degenerate with them. Those within 0.3 eV can differ, since a flatter band nearby can outweigh that state.", "The rest of the states lies in shells that aren't named, such as most elements' outer s, or in no orbital, as between the atoms. Most metals' empty p shells aren't projected on, so their neighbours' counts and shares take in part of that weight.", "The empty d shell of Ca is projected on for the shares, and not for the counts.", "The d shells of Ca and Y are wide enough to take in part of the neighbours' states, so their weight in the filled states can be too high.", "These states are calculated without spin–orbit coupling, which would split Te 5p.", "The remaining notes are on the crystal's structure and ground state.", "r²SCAN+rVV10 puts Cu's and Ag's filled d levels too high, so such a compound's gap is typically 0.6 to 1.1 eV too narrow, and can close.", "With spin–orbit coupling a gap in r²SCAN+rVV10 is usually too narrow, so it needn't be nearer the real one than the gap without."], "structure": {"cell": {"a": 4.303, "b": 14.41, "c": 11.321}, "sites": [["Ag", "4c", 0, 0.4754, 0.25], ["Ca", "4c", 0, 0.7655, 0.25], ["Y", "4a", 0, 0, 0], ["Te", "4c", 0, 0.099, 0.25], ["Te", "8f", 0, 0.3542, 0.0611]], "relaxed_in": "r²SCAN+rVV10", "starting_structure": "a calculated one from the Alexandria database"}, "values": {"filled_shells": {"Ag 4d": {"electrons_per_atom": 9.9, "centre_eV": -4.62, "lower_mark_eV": -5.1, "upper_mark_eV": -2.7}, "Y 4d": {"electrons_per_atom": 1.9, "centre_eV": null, "lower_mark_eV": null, "upper_mark_eV": -1.2}, "Te 5s": {"electrons_per_atom": 1.8, "centre_eV": -11.06, "lower_mark_eV": -11.5, "upper_mark_eV": -8.9}, "Te 5p": {"electrons_per_atom": 4.9, "centre_eV": -2.52, "lower_mark_eV": -4.6, "upper_mark_eV": -1.0}}, "shares_within_0.3_eV_of_the_valence_band_top_percent": {"Te 5p": 83, "Ag 4d": 8, "Y 4d": 3, "Ca 3d": 3, "Te 5s": 1, "the rest": 2}, "shares_within_0.3_eV_of_the_conduction_band_bottom_percent": {"Y 4d": 65, "Ca 3d": 18, "Te 5p": 8, "Ag 4d": 1, "Te 5s": 1, "the rest": 8}, "shares_of_the_highest_filled_state_percent": {"Te 5p": 86, "Ag 4d": 8, "Ca 3d": 3, "Te 5s": 1, "the rest": 3}, "shares_of_the_lowest_empty_state_percent": {"Y 4d": 66, "Ca 3d": 18, "Te 5p": 6, "Ag 4d": 2, "Te 5s": 1, "the rest": 8}}, "ground_state": {"method": "r²SCAN+rVV10", "program": "our DFT code", "energy_above_hull_meV_per_atom": 27, "magnetic_order": "none"}, "notes_on_the_results": {"notes": ["Part of Y 4d lies far down, among the s bands, which pull its lower mark down to −9.1 eV, and can pull its centre too, which comes out at −3.00 eV, so neither is given as a value."]}, "run_times": {"this_property": ["Our DFT code, r²SCAN+rVV10 single point with density of states, 2 runs (12 atoms, 108 k-points, 980-point k-mesh for the density of states): 43 to 44 s each on 16 vCPUs (AMD EPYC).", "Of these, the runs added for the analysis of the shells (methods run: r²SCAN+rVV10) used 11 vCPU-minutes.", "Of these, the runs added for the analysis of the band edges (methods run: r²SCAN+rVV10) used 12 vCPU-minutes.", "A calculation may also rest on runs that weren't added for it."]}}